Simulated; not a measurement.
{"formula": "FeSe2", "space_group": "Pa-3", "property": "pair of antisites", "of": {"defect": "Fe and Se on each other's sites", "charge": 0}, "method": {"name": "r²SCAN supercell, relaxed in a fixed cell", "program": "dft", "known_error": "It wasn't checked against measurement; in our tests larger cells changed it by up to 0.52 eV, and may change it by more where the two atoms aren't neighbours or leave their sites."}, "notes": ["Two nearby atoms of unlike elements, from among Fe and Se, were exchanged in a supercell of 72 atoms that repeats every 10.0 Å, and all atoms were relaxed in the fixed cell.", "Only the neutral defect was calculated, though in a crystal with a gap a charged one may cost less.", "The remaining notes are on the crystal's structure and ground state.", "A real form can lie above another if it is made at high pressure or temperature. DFT can also misrank two forms, as r²SCAN puts rutile above anatase, and hcp Co above bcc."], "caution": "The crystal's structure or ground state is in some doubt; see the notes after the results.", "values": {"energy_to_exchange_two_nearby_atoms_eV": 5.61}, "structure": {"cell": {"a": 5.771}, "sites": [["Fe", "4a", 0, 0, 0], ["Se", "8c", 0.3775, 0.3775, 0.3775]], "relaxed_in": "r²SCAN", "starting_structure": "a calculated one from the Materials Project"}, "ground_state": {"method": "r²SCAN", "program": "dft", "energy_above_hull_meV_per_atom": 52, "magnetic_order": "none"}, "notes_on_the_results": {"notes": ["The cheapest pair that stays exchanged is Fe–Se (3.73 Å), whose exchange takes 5.61 eV.", "The mean distance to the atoms that were nearest to each site goes from 2.40 to 2.63 Å with Se on Fe's site (6 Se) and from 2.41 to 2.41 Å with Fe on Se's site (3 Fe and 1 Se).", "The exchanged atoms' moments: Fe +3.2 μB, against +0.0 on its own site. Each is counted in a sphere whose size follows the atom's shortest bond, so part of a change can come from that. It has a moment of 2.97 μB. This cell's electrons don't divide between the spins in whole numbers, as a lone defect's would, so its moment is unsure. The crystal's gap in r²SCAN is 0.46 eV, and the swap leaves 7.0 electrons in it, about 0.3 eV above the valence band (from 0.1 to 1.1 eV in this cell). Electrons or holes crowd the band of so small a cell, and an estimate of that, 0.36 eV, has been taken off the energy. Even so, the swap's energy can lie 0.5 eV from a lone one's.", "A learned potential (PET-OMat) gave DFT its first guesses, and found no other low minimum by pushing the atoms around this pair, leaving aside any in which it goes back. Also relaxed: Fe–Se (3.77 Å), 0.26 eV higher. Fe–Se (2.40 Å) doesn't count, since on relaxing one of the two atoms goes back to its own site. But the exchange of Fe–Se (2.40 Å) then leaves another defect, with an atom of Fe 2.3 Å from the nearest Fe site. That takes only about 4.2 eV, on the relaxation's k-points and with no further check, so the crystal may disorder more easily than its swap suggests. The relaxation kept any symmetry that the pair has, which may be all that stops its atoms from going back.", "The remaining notes are on the crystal's structure and ground state.", "Another structure of this formula, a measured one (COD 9017436) in space group Pnnm, lies 31 meV per atom below the crystal.", "In r²SCAN, a gap as narrow as this crystal's is often half the real one, or less."]}, "run_times": {"this_property": ["The learned potential PET-OMat, relaxations of a supercell with an antisite pair, 2 runs (72 atoms): 29 s (2 defect positions) and 40 s (1 defect position) on 16 vCPUs (AMD EPYC).", "r²SCAN relaxation in a fixed cell, 7 runs (72 atoms, 12 k-points): from 1.7 min (4 steps) to 9.8 min (spin-polarised, 14 steps) on 16 vCPUs (Intel Xeon), summing to 37 min.", "r²SCAN single point, 5 runs (72 atoms, spin-polarised): from 3.4 min (12 k-points) to 12 min (45 k-points) on 16 vCPUs (Intel Xeon), summing to 29 min.", "r²SCAN single point, 2 runs (12 atoms): 21 s (72 k-points) and 46 s (270 k-points) on 4 vCPUs (Intel Xeon).", "Together these used 18 vCPU-hours.", "Its runs, timed or not, include those on the perfect crystal."]}}